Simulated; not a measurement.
{"formula": "As2OS2", "space_group": "P-1", "property": "relaxed structure and formation energy", "method": {"name": "r²SCAN+rVV10", "program": "dft", "known_error": "On layered crystals in our tests, it missed measured formation enthalpies by 0.08 eV per atom and volumes by 1.9% on average. Its competing phases and elements may have used any of our builds. Put on one zero, their energies agreed within 0.13 meV per atom in nine of ten, but about one magnetic run in fifty ended in another state."}, "notes": ["A learned potential took the relaxation's first steps, and DFT finished it. No distortion of lower symmetry was looked for, except any that an order of spins or orbitals brings, so the crystal may be unstable against one.", "The hull is built from a list of measured and predicted phases of these elements, in the same method. Most of those were relaxed by a learned potential and then loosely by DFT, which in a few left the potential's cell as it was.", "A label such as As1 counts that element's sites, in the structure's order.", "The gap in r²SCAN+rVV10 is typically 20 to 30% too narrow, by our tests."], "caution": "Some of these results are doubtful; see the notes after them.", "values": {"formation_energy_eV_per_atom": -0.482, "energy_above_hull_meV_per_atom": 66, "cohesive_energy_eV_per_atom": 3.51, "band_gap_eV": 1.55, "gap_is_direct": true, "least_direct_gap_eV": 1.55, "density_g_per_cm3": 3.81, "volume_Å3_per_atom": 20.06, "magnetic_order": "none", "dimensions_of_bonding": 2, "is_polar": false, "nearest_neighbours_Å": {"As–O": 1.82, "As–S": 2.26}, "neighbours": {"As1 and As2": "3 O (2 at 1.82 to 1.93 and 1 at 2.23 to 2.28 Å, the nearest two 77 to 79° apart) and 1 S at 2.29 to 2.32 Å", "As3": "3 S (1 at 2.26, 1 at 2.33 and 1 at 2.35 Å) [AsS₃ trigonal pyramid]", "As4": "3 S (1 at 2.27, 1 at 2.28 and 1 at 2.29 Å) [AsS₃ trigonal pyramid]", "O1": "3 As (1 at 1.83, 1 at 1.89 and 1 at 2.23 Å, the nearest two 102° apart)", "O2": "3 As (1 at 1.82, 1 at 1.93 and 1 at 2.28 Å, the nearest two 101° apart)", "S1, S2, S3 and S4": "2 As at 2.26 to 2.35 Å (91 to 106° apart)"}, "lowest_mixture_of_other_formulas": [{"formula": "As2S3", "space_group": "P2_1/c", "share_of_atoms": 0.667, "formation_energy_eV_per_atom": -0.172, "structure_is_from": "the Materials Project"}, {"formula": "As2O3", "space_group": "P2_1/c", "share_of_atoms": 0.333, "formation_energy_eV_per_atom": -1.299, "structure_is_from": "the Materials Project"}], "energy_above_that_mixture_meV_per_atom": 66}, "structure": {"cell": {"a": 5.539, "b": 7.959, "c": 10.449, "alpha": 101.62, "beta": 102.68, "gamma": 110.43}, "sites": [["As", "2i", -0.0014, 0.323, 0.3833], ["As", "2i", 0.0592, 0.19, 0.6216], ["As", "2i", 0.3194, 0.3422, 0.0603], ["As", "2i", 0.4062, 0.8884, 0.1657], ["O", "2i", 0.0005, 0.1105, 0.4365], ["O", "2i", 0.0811, 0.4129, 0.5688], ["S", "2i", 0.2204, 0.0549, 0.9041], ["S", "2i", 0.233, 0.5153, 0.9117], ["S", "2i", 0.4722, 0.8116, 0.7017], ["S", "2i", 0.4806, 0.7221, 0.3133]], "relaxed_in": "r²SCAN+rVV10", "before_relaxation": {"source": "a guess, made by putting other elements into another crystal's structure, and relaxing or resizing it with learned potentials", "space_group": "P-1", "cell": {"a": 5.816, "b": 8.212, "c": 10.859, "alpha": 101.78, "beta": 103.87, "gamma": 110.55}, "sites": [["As", "2i", 0.0089, 0.3132, 0.3895], ["As", "2i", 0.0695, 0.2006, 0.6199], ["As", "2i", 0.3215, 0.3392, 0.0484], ["As", "2i", 0.4267, 0.8914, 0.1734], ["O", "2i", 0.0181, 0.1146, 0.4412], ["O", "2i", 0.0855, 0.4099, 0.5679], ["S", "2i", 0.2248, 0.0619, 0.9003], ["S", "2i", 0.2429, 0.5105, 0.9112], ["S", "2i", 0.4456, 0.8158, 0.6979], ["S", "2i", 0.4909, 0.7278, 0.3145]]}}, "notes_on_the_results": {"notes": ["Through their 3 O and 1 S, As1 and As2 each share edges with 2 As, and corners with 3 As (As–S/O–As 104 to 149°). Through its 3 S, As3 shares an edge with 1 As, and a corner with 1 As (As–S–As 103°). Through its 3 S, As4 shares corners with 3 As (As–S–As 103 to 106°).", "The strongest bonds, judged by their lengths, form layers, and the shortest contact between those is O–S at 3.46 Å.", "The formation energy is relative to grey As, O₂ molecules and orthorhombic S₈.", "Learned potentials relaxed some other structures of this formula and put them higher, and DFT didn't calculate them, so one may still be lower.", "No moments survive from a start with parallel spins.", "The band gap is direct, at the zone-boundary point k = (0.5, 0, 0). Here k is in the reciprocal axes of the conventional cell."]}, "run_times": {"relaxation_and_ground_state": ["The learned potential PET-MAD, first guess at the structure, which DFT may not use (20 atoms): 19 s on 4 vCPUs (AMD EPYC).", "r²SCAN+rVV10 single point (20 atoms, 24 k-points, spin-polarised): 12 s on 16 vCPUs (AMD EPYC).", "r²SCAN+rVV10 relaxation, 2 runs (20 atoms): 18 s (24 k-points, 11 steps) and 19 s (120 k-points, 2 steps) on 16 vCPUs (AMD EPYC).", "r²SCAN+rVV10 single point with band energies, 3 runs (20 atoms, 24 k-points): from 7 s (bands at 15 k-points) to 39 s (bands at 112 k-points) on 16 vCPUs (AMD EPYC), summing to 58 s.", "Together these used 30 vCPU-minutes."]}}